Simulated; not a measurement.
{"formula": "LiEuSb", "space_group": "Pnma", "property": "magnetic ground state among collinear orders", "method": {"name": "r²SCAN+rVV10", "program": "dft", "known_error": "On compounds whose moments are Eu's in our tests, it told rightly whether a magnet has a net moment or is an antiferromagnet in 40 of 65, gave a net moment to 25 of the 51 antiferromagnets, and gave moments to all 6 that have no magnetic order. Its competing phases and elements may have used one too. Put on one zero, their energies agreed within 0.13 meV per atom in nine of ten, but about one magnetic run in fifty ended in another state."}, "notes": ["The moments are spins alone, and a site's is that within a sphere whose radius is about 0.4 of its atom's shortest bond.", "The values with spin–orbit coupling rest on a further run, with no atom moved and the spins started along c. All the others leave it out.", "The polarisation is averaged over about 0.1 eV.", "r²SCAN can make the volume of a compound of divalent Eu 5% too small."], "caution": "Some of these results are doubtful; see the notes after them.", "structure": {"cell": {"a": 7.79, "b": 4.749, "c": 8.296}, "sites": [["Li", "4c", 0.164, 0.25, 0.0772], ["Eu", "4c", 0.0034, 0.25, 0.7118], ["Sb", "4c", 0.2737, 0.25, 0.4078]], "relaxed_in": "r²SCAN+rVV10", "starting_structure": "a calculated one from the Materials Project"}, "values": {"magnetic_order": "ferromagnetic", "kind_of_order_is_decided_in_this_method": true, "net_moment_μB_per_formula_unit": 7.0, "magnetisation_T": 1.06, "site_moments_μB": {"Eu": 6.89, "Sb": -0.07}, "spin_polarisation_at_fermi_level_percent": 100, "whole_band_gap_of_the_insulating_spin_eV": 0.95, "with_spin_orbit": {"sizes_of_spin_moments_μB": {"Eu": 6.85}, "net_spin_moment_μB_per_formula_unit": 6.98}, "without_it_on_the_same_k_points": {"sizes_of_spin_moments_μB": {"Eu": 6.89}, "net_spin_moment_μB_per_formula_unit": 7.0}, "list_of_orders": [{"order": "parallel spins", "energy_meV_per_magnetic_atom": 0}, {"order": "spins opposed in none of the Eu–Eu pairs at 3.95 Å, 1/4 at 4.24 Å and 1/4 at 5.34 Å", "energy_meV_per_magnetic_atom": 9.2}, {"order": "spins opposed in half of the Eu–Eu pairs at 3.95 Å, none at 4.24 Å and none at 5.34 Å", "energy_meV_per_magnetic_atom": 11.5}, {"order": "spins opposed in none of the Eu–Eu pairs at 3.95 Å, all at 4.24 Å and all at 5.34 Å", "energy_meV_per_magnetic_atom": 13.1}, {"order": "spins opposed in all of the Eu–Eu pairs at 3.95 Å, none at 4.24 Å and none at 5.34 Å", "energy_meV_per_magnetic_atom": 21}]}, "ground_state": {"method": "r²SCAN+rVV10", "program": "dft", "energy_above_hull_meV_per_atom": 0}, "notes_on_the_results": {"notes": ["By their coarse meshes of k-points, the list's energies can be several meV off.", "This is the lowest state found from 11 collinear starts. The list's distances and energies, per Eu, are from rougher runs with fewer k-points, on the structure relaxed from parallel spins. With the full k-points, and relaxed only where that promised a gain, the best other state of short period lies 13.2 meV per Eu higher. An order that turns over less often, as with two layers up and two down, lies closer to parallel spins, at +9.0 meV per Eu with the full k-points, but isn't counted as the best other state. At least one more order whose period is longer than the shortest in its direction lies closer too, and isn't counted either. The list leaves out further states, from +14.0 up.", "It is a half-metal, with its gap in the minority spin. r²SCAN puts europium's filled 4f states too high, which often closes a gap, and then makes its magnetic order and spin polarisation unreliable. In that functional the crystal's electrons nearly fill whole bands, so the real one may well be a semiconductor.", "Spin–orbit coupling takes the ground state's density of states at the Fermi level from 0.15 to 0.70 per eV per atom. So large a change may come from a sharp peak, and is then unreliable.", "r²SCAN+rVV10 can choose the wrong magnetic order in a metal."]}}